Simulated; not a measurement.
{"formula": "ZrTi2GaC", "space_group": "P4/mmm", "property": "magnetic moments under pressure", "method": {"name": "r²SCAN, from cells of slightly less and more volume with the shape and atoms relaxed, at 0 K", "program": "dft", "known_error": "In our tests of r²SCAN on three strongly magnetic metals, the net moment's fall with pressure was within 12% of the measured one in two of them, but three times too small in YFe₂, and in 29 crystals whose d ln m/d ln V was 1 or more, another meta-GGA found no magnetic order in half, and typically differed by a factor of two in the rest."}, "caution": "The crystal's structure or ground state is in some doubt; see the notes after the results.", "values": {"log_moment_slope_with_log_volume": 2.39, "hydrostatic_bulk_modulus_GPa": 151}, "structure": {"cell": {"a": 4.157, "c": 4.532}, "sites": [["Zr", "1a", 0, 0, 0], ["Ti", "2e", 0, 0.5, 0.5], ["Ga", "1c", 0.5, 0.5, 0], ["C", "1b", 0, 0, 0.5]], "relaxed_in": "r²SCAN", "starting_structure": "a calculated one from the Alexandria database"}, "ground_state": {"method": "r²SCAN", "program": "dft", "energy_above_hull_meV_per_atom": 96, "magnetic_order": "ferromagnetic"}, "notes_on_the_results": {"notes": ["With 2% less and more volume (steps of 0.02 in ln V), and the shape and atoms relaxed, in the same magnetic order, the pressure changes by +3.14 and −2.90 GPa, which is a bulk modulus of 151 GPa. Each 1% of volume changes a by 0.32% and c by 0.36%.", "The integral of the spin density's size, which is 0.24 μB per atom, changes by −5.01% when squeezed and by +4.55% when stretched, so d ln m/d ln V is 2.39. The net moment changes by −0.048 and +0.042 μB per formula unit.", "The remaining notes are on the crystal's structure and ground state.", "DFT often gives a metal weak moments that the real one lacks, so this one's may not be real."]}, "run_times": {"this_property": ["r²SCAN relaxation in a fixed cell, 5 runs (5 atoms, 1,134 k-points, spin-polarised, 1 step): 4 to 11 s each on 16 vCPUs, summing to 43 s."]}}